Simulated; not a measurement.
{"material": "amorphous Hf₄₁Al₃₁Sr₂₈ oxide", "family": "amorphous high-κ oxides", "design": {"base": "Hf", "second": "Al", "second_percent": 31, "third": "Sr", "third_percent": 28, "fourth": null, "fourth_percent": 0, "nitrogen": 0}, "nominal_atomic_percent": {"Al": 12.09, "Hf": 15.98, "O": 61.01, "Sr": 10.92}, "method": "One cell of this glass, which learned potentials quenched from the melt and DFT then relaxed. One cell's values scatter about the glass's. Springs kept the hot anions from pairing. So fast a quench leaves more disorder than a real glass has, and the composition may really crystallise or unmix. VASP then calculated the cells in r²SCAN+rVV10 at one k-point, without spin. A cell counts as relaxed if no force is over 0.15 eV/Å. A learned potential proposes how the ions follow a strain or a field, and directions in which it slides are pinned. That can leave one cell's modulus a fifth too high. The moduli are Voigt's averages, an upper bound. Neighbours are counted within 1.32 times the cation's usual distance to its three nearest anions, and their means are over the cations. The mean bond length averages each kind of bond's median. The formation energy is from the elements' crystals and molecules, whose runs had their own cutoff and k-meshes, with no correction. The electrons' responses are plain r²SCAN's. The spectrum is of independent electrons on a finer mesh, with the empty bands raised by HSE06's shift. Tauc's line is fitted where α is 30,000 to 200,000 per cm, and no gap is given where it ends well below the cells' lowest transitions. The index is at 633 nm, from ε∞ in a finite field, with that spectrum's dispersion.", "check_against_measurements": {"summary": "Against measurements on dense films and bulk glasses of oxides and oxynitrides, this method's mean error, and its root-mean-square error in a change, were: density 1% low and 5% (45 cases); Young's modulus 18% low and 21% (29 cases); index 1% high and 3% (34 cases); dielectric constant κ 3% low and 37% (76 cases); Tauc gap 13% low and 23% (31 cases, and 1 with no value). Over amorphous materials of all sorts, they were 1% high and 2% for 50 bond lengths, and 1% high and 13% for 53 coordination numbers. No formation energy or thermal conductivity was compared.", "properties": {"density": {"bar": "met", "least_change_taken_as_resolved": "12%"}, "Young's modulus": {"bar": "missed, with an error in a change of 21% (23% among films), against a bar of 11% and 64% for predicting no change", "least_change_taken_as_resolved": "26%"}, "refractive index": {"bar": "missed, with an error in a change of 4.1% among films, against a bar of 3.5% and 19% for predicting no change", "least_change_taken_as_resolved": "7%"}, "dielectric constant κ": {"bar": "missed, with an error in a change of 37% (45% among films), against a bar of 15% and 90% for predicting no change", "least_change_taken_as_resolved": "57%"}, "Tauc gap": {"bar": "missed, with an error in a change of 23%, against a bar of 9% and 39% for predicting no change", "least_change_taken_as_resolved": "26%"}, "mean bond length": {"bar": "missed, with an error in a change of 2.7% among films, against a bar of 2% and 22% for predicting no change", "least_change_taken_as_resolved": "4%"}, "mean coordination number": {"bar": "missed, with an error in a change of 13% (15% among films), against a bar of 10% and 69% for predicting no change", "least_change_taken_as_resolved": "17%"}}}, "atoms_in_the_cell": {"Al": 12, "Hf": 16, "O": 61, "Sr": 11}, "density_g_per_cm3": 5.85, "youngs_modulus_gpa": 105.888, "mean_coordination": 5.641, "mean_bond_length_angstrom": 2.172, "formation_energy_ev_per_atom": -3.455, "bulk_modulus_gpa": 87.55, "shear_modulus_gpa": 40.776, "failures": [], "structure_from_the_learned_potential": {"cubic_cell_side_angstrom": 11.359, "positions_angstrom": {"Al": [[3.801, 11.148, 2.703], [3.918, 9.145, 0.189], [3.431, 4.495, 11.217], [9.74, 5.129, 4.253], [7.525, 3.972, 6.106], [7.734, 6.661, 3.544], [0.28, 9.493, 6.038], [1.386, 7.222, 1.171], [2.527, 9.243, 8.481], [1.564, 4.708, 2.904], [11.319, 7.198, 3.595], [5.672, 8.493, 2.725]], "Hf": [[1.093, 0.923, 3.952], [1.13, 6.251, 9.354], [10.018, 1.101, 6.21], [4.129, 5.548, 2.632], [10.558, 9.293, 9.108], [8.076, 9.854, 11.295], [9.966, 3.899, 7.707], [7.444, 3.741, 9.81], [6.369, 6.807, 0.032], [5.695, 9.509, 8.843], [1.676, 2.343, 0.936], [7.332, 3.835, 2.252], [3.158, 0.036, 6.254], [5.689, 1.542, 7.383], [10.165, 2.32, 2.598], [8.263, 10.123, 7.182]], "O": [[7.313, 5.946, 1.955], [4.709, 5.536, 0.54], [3.773, 1.29, 7.813], [2.164, 6.454, 2.533], [10.956, 2.651, 0.797], [5.489, 4.095, 2.928], [7.879, 4.675, 7.74], [8.653, 2.603, 6.456], [8.383, 9.31, 9.122], [11.319, 11.078, 5.27], [0.338, 8.387, 4.731], [9.496, 6.867, 3.744], [2.403, 8.372, 0.47], [7.665, 5.613, 10.406], [2.163, 1.763, 5.578], [6.33, 10.506, 10.512], [11.166, 2.307, 7.481], [0.206, 5.436, 3.836], [5.281, 8.286, 1.018], [0.726, 6.139, 11.345], [9.303, 3.278, 9.549], [3.865, 9.401, 9.805], [3.444, 2.74, 11.09], [3.75, 10.651, 0.989], [7.19, 8.315, 3.632], [9.42, 4.321, 2.663], [1.071, 9.804, 9.45], [10.738, 2.18, 4.619], [10.049, 10.291, 10.887], [5.995, 3.124, 6.133], [7.771, 5.097, 4.635], [4.928, 9.867, 3.414], [4.119, 9.765, 7.427], [2.713, 10.963, 4.254], [2.465, 4.292, 1.376], [5.032, 0.503, 5.66], [4.944, 7.05, 3.534], [6.791, 8.677, 7.064], [9.741, 0.02, 7.982], [4.934, 1.146, 2.622], [2.966, 4.586, 4.041], [10.109, 4.829, 5.936], [7.12, 3.208, 0.386], [10.934, 0.404, 2.591], [8.58, 11.092, 5.446], [8.027, 7.954, 0.364], [6.009, 7.657, 9.635], [8.146, 2.108, 2.885], [10.2, 9.024, 7.045], [0.362, 4.807, 8.197], [1.737, 9.979, 6.914], [1.288, 1.258, 10.679], [0.969, 2.975, 2.977], [6.697, 11.232, 7.882], [6.07, 2.514, 9.129], [11.293, 7.901, 1.968], [2.684, 4.975, 9.74], [2.203, 0.869, 2.172], [2.13, 7.533, 8.294], [10.563, 7.336, 9.436], [7.987, 10.583, 1.731]], "Sr": [[5.277, 1.186, 0.166], [10.39, 1.258, 10.076], [2.169, 2.646, 8.912], [1.09, 3.983, 5.744], [9.742, 6.219, 0.594], [1.097, 10.446, 0.525], [9.644, 9.765, 3.333], [6.809, 0.175, 3.692], [8.134, 7.005, 8.385], [4.336, 2.608, 4.376], [4.905, 8.503, 5.545]]}}, "structure_relaxed_by_dft": {"cubic_cell_side_angstrom": 11.327, "positions_angstrom": {"Al": [[3.792, 11.138, 2.696], [3.926, 9.135, 0.164], [3.399, 4.526, 11.176], [9.708, 5.161, 4.244], [7.543, 3.969, 6.073], [7.743, 6.662, 3.503], [0.307, 9.438, 6.011], [1.339, 7.223, 1.115], [2.536, 9.22, 8.456], [1.508, 4.69, 2.932], [0.182, 7.152, 3.502], [5.633, 8.488, 2.692]], "Hf": [[1.096, 0.91, 3.955], [1.098, 6.239, 9.308], [9.999, 1.067, 6.205], [4.076, 5.508, 2.615], [10.534, 9.291, 9.084], [8.056, 9.829, 11.262], [9.907, 3.846, 7.714], [7.403, 3.728, 9.781], [6.361, 6.794, 0.03], [5.711, 9.486, 8.806], [1.674, 2.366, 0.95], [7.304, 3.838, 2.269], [3.183, 0.016, 6.237], [5.718, 1.541, 7.34], [10.126, 2.307, 2.61], [8.26, 10.054, 7.141]], "O": [[7.285, 5.936, 1.93], [4.673, 5.56, 0.536], [3.8, 1.263, 7.791], [1.919, 6.507, 2.619], [10.919, 2.664, 0.8], [5.454, 4.131, 2.941], [7.835, 4.629, 7.744], [8.599, 2.535, 6.467], [8.348, 9.276, 9.098], [11.299, 11.026, 5.26], [0.401, 8.354, 4.685], [9.504, 6.875, 3.68], [2.446, 8.291, 0.437], [7.654, 5.601, 10.37], [2.16, 1.752, 5.571], [6.316, 10.502, 10.475], [11.135, 2.274, 7.483], [0.171, 5.377, 3.901], [5.311, 8.319, 0.974], [0.714, 6.081, 11.305], [9.263, 3.247, 9.558], [3.872, 9.408, 9.755], [3.415, 2.77, 11.094], [3.713, 10.621, 0.99], [7.128, 8.28, 3.631], [9.387, 4.314, 2.66], [1.082, 9.773, 9.444], [10.716, 2.168, 4.622], [10.026, 10.268, 10.859], [5.995, 3.144, 6.106], [7.729, 5.116, 4.597], [4.921, 9.871, 3.395], [4.133, 9.715, 7.369], [2.708, 10.918, 4.242], [2.463, 4.367, 1.406], [5.046, 0.512, 5.632], [4.821, 7.08, 3.445], [6.801, 8.617, 7.031], [9.746, 11.297, 7.973], [4.925, 1.178, 2.612], [2.92, 4.599, 4.046], [9.961, 4.763, 5.929], [7.088, 3.218, 0.402], [10.906, 0.399, 2.585], [8.574, 11.045, 5.423], [8.026, 7.929, 0.371], [6.006, 7.633, 9.593], [8.109, 2.115, 2.915], [10.192, 8.961, 7.009], [0.305, 4.81, 8.16], [1.734, 9.962, 6.916], [1.297, 1.241, 10.687], [0.952, 2.964, 2.96], [6.707, 11.185, 7.835], [6.043, 2.474, 9.116], [11.235, 7.958, 1.897], [2.652, 4.951, 9.684], [2.214, 0.891, 2.181], [2.131, 7.512, 8.268], [10.532, 7.323, 9.42], [7.976, 10.555, 1.731]], "Sr": [[5.254, 1.195, 0.16], [10.37, 1.247, 10.075], [2.181, 2.594, 8.894], [1.05, 3.943, 5.759], [9.695, 6.169, 0.596], [1.092, 10.402, 0.568], [9.651, 9.644, 3.302], [6.805, 0.173, 3.687], [8.146, 6.966, 8.354], [4.317, 2.616, 4.386], [4.951, 8.429, 5.512]]}}, "run_times": ["melt and quench on the learned potential PET-MAD-S 1.6 (with VASP's single points, to correct its pressure), 6 runs (100 atoms): 7,415 to 8,962 s each on 4 vCPUs (AMD EPYC).", "r²SCAN+rVV10 relaxation in VASP, 6 runs (100 atoms): 320 to 1,343 s each on 16 vCPUs (AMD EPYC).", "r²SCAN response to a field in VASP, 4 runs (100 atoms): 1,174 to 1,886 s each on 16 vCPUs (AMD EPYC, Intel Xeon).", "r²SCAN+rVV10 force constants in VASP, 4 runs (100 atoms): 588 to 1,326 s each on 16 vCPUs (AMD EPYC, Intel Xeon).", "r²SCAN+rVV10 elastic constants in VASP, 6 runs (100 atoms): 1,047 to 1,628 s each on 16 vCPUs (AMD EPYC, Intel Xeon).", "HSE06 levels in VASP, 4 runs (100 atoms): 258 to 465 s each on 16 vCPUs (AMD EPYC, Intel Xeon).", "r²SCAN optical spectrum in VASP, 4 runs (100 atoms): 560 to 910 s each on 16 vCPUs (AMD EPYC, Intel Xeon)."]}